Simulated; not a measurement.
{"material": "amorphous SiO₂/largely crystalline HfO₂ with an oxide layer of V, at 3.6×10¹⁴ cations/cm²", "family": "thinner and thicker dipole layers between amorphous silica and largely crystalline hafnia", "design": {"dopant": "V", "codopant": null, "share": 50, "cations": 4}, "added_cations_1e14_per_cm2": {"V": 3.63}, "method": "Learned potentials made this structure. NEP89 quenched the two films, and PET-MAD relaxed them, and then, with every mass set to 25 u, melted the middle of the stack at 5000 K, held it at 3200 K for 4.5 ps, cooled it to 1400 K in 9 ps and then to 100 K, and relaxed it. r²SCAN at 500 eV (PAW, Γ point, dipole correction) then relaxed it for up to 12 steps, towards 0.12 eV/Å. Atoms tagged 0 stayed where the potentials put them, and those tagged 2 moved as one body. The undoped stacks' and crystalline oxides' values were calculated beforehand in the DFT code, with the same PAW files. A threshold shift is the vacuum step of a blank, which is the same stack with a layer of HfO₂, less this stack's. The blank's layer has as many cations as this one. What HSE06 adds to the blank is taken from a blank with eight. No cell was tested for whether bonds still join the silica to the hafnia.", "check_against_measurements": "At this dose the method failed its check. With La, Al and Y, mean shifts from the blank were 0.165 V off, where predicting no shift gives 0.166, though the three came out in the measured order. From the stack with no layer, which wasn't the check's zero, they were 0.05 V off. The measured values were interpolated or scaled from other doses, and the other elements and quantities are unchecked at this one. No measured shift was compared for V.", "limits": "There is no silicon channel, gate metal or fixed charge, and the layer was put at the interface by hand. The potentials have no explicit long-range electrostatics. PET-MAD's energies favour large dipoles more than r²SCAN's do, so it probably exaggerates differences between layers. The slab's free faces can set its gap. The melt's height is fixed by an assumed volume for each oxide, which the added thickness mostly repeats.", "note": "This is one small glass. Its step scatters from glass to glass by 0.6 to 1.2 V, depending on the layer, so only the mean of many is a prediction. A state's shares are as the DFT code divides it among the atoms, and another division would give other shares.", "zero_of_the_shifts": "The blank only adds HfO₂ to HfO₂, which should shift nothing, yet its vacuum step lies 0.21 ± 0.05 V from that of the stack with no layer, for an unknown cause. So the zero of these shifts is unsure by about that much, and those from the blank were mostly more negative than the measured ones. This layer's mean shift is negative from the blank and positive from the stack with no layer, so the calculation doesn't show which way it moves a threshold.", "threshold_shift_of_all_cells_V": {"mean": -0.183, "standard_error": 0.064, "cells": 127, "mean_from_the_stack_with_no_layer": 0.032}, "r2SCAN": {"vacuum_step_hafnia_less_silica_eV": 0.716, "slab_gap_eV": 1.779, "highest_filled_state_shares": {"O": 0.95, "Si": 0.0, "Hf": 0.05, "V": 0.0}, "lowest_empty_state_shares": {"O": 0.25, "Si": 0.01, "Hf": 0.02, "V": 0.72}, "threshold_shift_V": -1.939, "largest_force_left_eV_per_angstrom": 0.106, "dopants": {"V": {"effective_coordination_number": 3.65, "oxygen_bond_angstrom": 1.698, "share_of_its_oxygens_on_Si": 0.07, "share_of_its_oxygens_on_Hf": 0.57}}, "Si_O_Si_bridges": 44, "oxygens_on_one_Si": 7, "O_O_bonds": 0}, "structure_from_the_learned_potentials": {"cell_angstrom": [10.5, 10.5, 28.0], "elements": "O O Si O Si O Si O O O O Si O Si O O Si O O O O O O Si O O O O Si O O O Si Si Si O O Si O O Si O Si O O Si Si O O Si O Si Si O Si Si O O O O O O O O O O O Si O O Si Si Hf O O Hf O Hf Hf O O O O O O Hf O Hf O O O O O Hf Hf O Hf Hf O O Hf Hf O O Hf Hf Hf O O Hf O Hf O O O O O O Hf Hf O O O Hf O Hf O O O O O O O O O O O O Hf O O O Hf Hf V V O O O O V O O O V O O O", "tags": "11100011000100101010111111001111011110100100110001010000101110011011010122222211221222221121222212211121121121211122221212121121112111112112112111111111111111", "positions_angstrom": [[7.357, 3.259, 10.474], [3.016, 5.557, 9.838], [0.397, 6.188, 10.621], [10.055, 2.446, 8.871], [4.059, 4.326, 5.921], [10.076, 6.903, 7.712], [3.095, 6.212, 11.34], [10.43, 3.739, 16.745], [9.13, 8.247, 5.834], [6.52, 6.773, 7.676], [8.006, 0.011, 5.766], [4.85, 8.566, 11.286], [5.602, 4.932, 5.855], [1.937, 6.441, 5.613], [1.018, 7.387, 9.678], [5.473, 0.71, 6.503], [5.582, 5.223, 13.126], [7.048, 4.171, 7.908], [3.065, 7.811, 14.494], [9.766, 10.467, 7.619], [8.738, 0.257, 10.02], [5.778, 8.082, 10.006], [4.138, 1.829, 10.139], [2.802, 1.499, 9.334], [5.081, 4.175, 9.52], [9.465, 6.244, 11.375], [3.003, 5.303, 5.075], [2.064, 6.485, 7.238], [8.844, 9.16, 10.473], [5.969, 3.704, 12.73], [2.21, 3.136, 9.246], [6.88, 6.077, 12.562], [3.913, 1.186, 6.347], [7.87, 6.645, 11.425], [6.712, 4.379, 9.505], [4.498, 10.098, 11.053], [1.537, 6.023, 11.783], [9.46, 9.825, 6.129], [7.239, 5.831, 10.079], [7.665, 1.368, 7.96], [1.809, 9.397, 5.87], [8.373, 8.152, 9.262], [6.841, 5.403, 6.852], [6.835, 9.361, 7.879], [1.7, 0.574, 10.085], [0.533, 3.42, 9.726], [6.793, 7.977, 8.734], [0.389, 10.054, 5.345], [3.007, 0.001, 5.638], [4.595, 1.122, 11.55], [3.948, 2.685, 5.629], [3.583, 4.37, 8.985], [1.074, 7.456, 8.073], [0.328, 6.162, 5.308], [9.141, 1.09, 8.635], [9.542, 6.713, 6.186], [10.42, 7.817, 14.279], [3.537, 4.511, 7.402], [0.448, 0.914, 12.486], [6.158, 1.353, 11.871], [0.278, 4.972, 9.499], [3.166, 1.264, 7.793], [1.465, 8.93, 7.433], [0.511, 3.205, 11.288], [3.484, 7.739, 11.105], [2.218, 7.992, 5.108], [10.389, 9.217, 10.997], [7.0, 2.729, 11.992], [8.254, 5.712, 6.073], [2.086, 9.665, 12.454], [6.946, 0.243, 7.009], [1.016, 10.287, 11.427], [9.904, 8.818, 22.488], [2.9, 2.321, 20.919], [8.149, 4.725, 22.914], [8.152, 0.911, 21.399], [9.898, 2.323, 20.916], [4.651, 0.911, 21.402], [2.226, 0.646, 13.826], [10.239, 9.338, 18.21], [2.9, 7.569, 20.903], [1.152, 9.963, 22.92], [3.975, 10.368, 14.544], [8.155, 9.967, 22.92], [9.902, 5.042, 21.1], [6.402, 8.82, 22.492], [6.4, 10.296, 21.11], [1.153, 6.157, 21.382], [8.575, 9.554, 15.794], [8.077, 3.481, 18.471], [4.648, 9.966, 22.925], [2.687, 9.316, 17.969], [9.907, 7.569, 20.9], [2.902, 3.574, 22.501], [6.401, 3.578, 22.496], [8.149, 2.281, 22.872], [2.902, 2.567, 18.786], [9.9, 3.575, 22.498], [9.903, 10.296, 21.104], [5.324, 8.432, 12.857], [4.554, 10.326, 17.642], [4.644, 5.074, 16.599], [4.653, 2.279, 22.876], [4.741, 3.479, 18.05], [6.413, 7.197, 18.74], [1.152, 0.91, 21.398], [9.944, 2.738, 18.686], [1.13, 6.717, 19.187], [1.151, 7.521, 22.858], [9.762, 7.426, 18.681], [1.152, 4.719, 22.916], [10.291, 2.801, 13.042], [7.809, 8.679, 18.489], [4.222, 5.535, 12.247], [6.402, 5.042, 21.094], [8.154, 7.527, 22.854], [6.397, 2.322, 20.916], [2.903, 5.039, 21.102], [3.02, 7.434, 18.701], [8.152, 6.16, 21.38], [6.222, 5.991, 17.218], [4.653, 4.724, 22.916], [8.2, 6.293, 19.332], [2.901, 8.818, 22.49], [1.247, 1.116, 19.251], [8.354, 10.357, 17.643], [1.147, 2.276, 22.873], [4.612, 6.287, 19.365], [1.213, 7.599, 16.533], [5.204, 5.3, 14.665], [6.404, 7.572, 20.902], [5.295, 8.785, 15.925], [1.279, 3.628, 18.893], [9.929, 1.252, 17.288], [8.37, 2.577, 12.815], [7.61, 7.316, 14.658], [4.655, 7.526, 22.854], [8.166, 1.094, 19.31], [6.491, 2.389, 18.767], [2.901, 10.294, 21.107], [1.376, 9.972, 15.394], [4.599, 1.093, 19.263], [4.652, 6.158, 21.381], [1.161, 0.08, 17.518], [4.534, 8.772, 14.467], [1.39, 8.21, 15.081], [0.268, 4.456, 14.107], [6.427, 0.816, 17.375], [7.983, 8.31, 11.618], [1.024, 2.132, 14.646], [1.032, 3.757, 15.521], [3.409, 6.446, 17.068], [2.921, 1.262, 17.194], [9.208, 6.953, 16.789], [8.888, 7.892, 15.378], [3.522, 1.61, 12.64], [4.981, 8.713, 18.635], [2.604, 4.098, 15.972]]}, "structure_after_r2SCAN": {"cell_angstrom": [10.5, 10.5, 28.0], "elements": "O O Si O Si O Si O O O O Si O Si O O Si O O O O O O Si O O O O Si O O O Si Si Si O O Si O O Si O Si O O Si Si O O Si O Si Si O Si Si O O O O O O O O O O O Si O O Si Si Hf O O Hf O Hf Hf O O O O O O Hf O Hf O O O O O Hf Hf O Hf Hf O O Hf Hf O O Hf Hf Hf O O Hf O Hf O O O O O O Hf Hf O O O Hf O Hf O O O O O O O O O O O O Hf O O O Hf Hf V V O O O O V O O O V O O O", "tags": "11100011000100101010111111001111011110100100110001010000101110011011010122222211221222221121222212211121121121211122221212121121112111112112112111111111111111", "positions_angstrom": [[7.459, 3.182, 10.392], [3.082, 5.536, 9.842], [0.45, 6.144, 10.624], [10.055, 2.446, 8.871], [4.059, 4.326, 5.921], [10.076, 6.903, 7.712], [3.156, 6.11, 11.382], [10.792, 3.458, 16.752], [9.13, 8.247, 5.834], [6.52, 6.773, 7.676], [8.006, 0.011, 5.766], [4.915, 8.499, 11.271], [5.602, 4.932, 5.855], [1.937, 6.441, 5.613], [1.054, 7.352, 9.674], [5.473, 0.71, 6.503], [5.652, 5.041, 13.076], [7.048, 4.171, 7.908], [3.436, 7.612, 14.324], [9.766, 10.467, 7.619], [8.748, 0.236, 10.007], [5.781, 8.008, 9.972], [4.218, 1.76, 10.1], [2.848, 1.473, 9.346], [5.123, 4.129, 9.522], [9.512, 6.188, 11.362], [3.003, 5.303, 5.075], [2.064, 6.485, 7.238], [8.867, 9.132, 10.447], [6.038, 3.56, 12.569], [2.257, 3.105, 9.272], [6.869, 5.978, 12.479], [3.913, 1.186, 6.347], [7.916, 6.58, 11.421], [6.757, 4.337, 9.509], [4.538, 10.017, 10.998], [1.586, 5.953, 11.776], [9.46, 9.825, 6.129], [7.308, 5.784, 10.047], [7.665, 1.368, 7.96], [1.809, 9.397, 5.87], [8.38, 8.155, 9.221], [6.841, 5.403, 6.852], [6.835, 9.361, 7.879], [1.741, 0.536, 10.053], [0.566, 3.384, 9.743], [6.793, 7.977, 8.734], [0.389, 10.054, 5.345], [3.007, 0.001, 5.638], [4.712, 1.036, 11.496], [3.948, 2.685, 5.629], [3.626, 4.341, 8.99], [1.074, 7.456, 8.073], [0.328, 6.162, 5.308], [9.141, 1.09, 8.635], [9.542, 6.713, 6.186], [10.826, 7.479, 14.141], [3.537, 4.511, 7.402], [0.558, 0.829, 12.464], [6.299, 1.219, 11.747], [0.334, 4.935, 9.495], [3.166, 1.264, 7.793], [1.465, 8.93, 7.433], [0.565, 3.152, 11.296], [3.573, 7.634, 11.193], [2.218, 7.992, 5.108], [10.418, 9.193, 10.933], [7.13, 2.606, 11.905], [8.254, 5.712, 6.073], [2.167, 9.552, 12.356], [6.946, 0.243, 7.009], [1.076, 10.219, 11.387], [10.434, 8.382, 22.389], [3.43, 1.885, 20.82], [8.679, 4.289, 22.815], [8.682, 0.474, 21.3], [10.428, 1.887, 20.817], [5.181, 0.474, 21.303], [2.39, 0.477, 13.768], [10.74, 8.932, 18.111], [3.43, 7.132, 20.803], [1.682, 9.526, 22.821], [4.205, 10.201, 14.378], [8.685, 9.531, 22.821], [10.432, 4.605, 21.001], [6.932, 8.383, 22.393], [6.93, 9.859, 21.011], [1.684, 5.72, 21.283], [8.991, 9.119, 15.685], [8.565, 3.078, 18.415], [5.178, 9.53, 22.826], [3.192, 8.909, 17.848], [10.437, 7.133, 20.801], [3.432, 3.138, 22.401], [6.931, 3.141, 22.396], [8.68, 1.845, 22.772], [3.41, 2.161, 18.703], [10.43, 3.139, 22.399], [10.433, 9.859, 21.005], [5.587, 8.379, 12.747], [5.051, 9.93, 17.568], [5.105, 4.756, 16.613], [5.183, 1.843, 22.777], [5.239, 3.084, 17.973], [6.945, 6.799, 18.655], [1.682, 0.474, 21.299], [10.425, 2.308, 18.636], [1.653, 6.315, 19.063], [1.682, 7.084, 22.759], [10.288, 7.012, 18.578], [1.682, 4.283, 22.817], [10.419, 2.694, 13.076], [8.323, 8.278, 18.394], [4.237, 5.364, 12.285], [6.932, 4.606, 20.995], [8.685, 7.09, 22.754], [6.927, 1.885, 20.816], [3.434, 4.603, 21.003], [3.553, 7.062, 18.636], [8.682, 5.723, 21.281], [6.716, 5.698, 17.047], [5.183, 4.287, 22.817], [8.725, 5.881, 19.219], [3.432, 8.381, 22.391], [1.765, 0.686, 19.172], [8.863, 9.95, 17.541], [1.678, 1.84, 22.774], [5.135, 5.838, 19.231], [1.64, 7.283, 16.381], [5.42, 5.018, 14.63], [6.934, 7.136, 20.802], [5.655, 8.667, 15.798], [1.771, 3.187, 18.8], [10.439, 0.862, 17.193], [8.49, 2.496, 12.747], [8.096, 6.842, 14.485], [5.185, 7.09, 22.754], [8.698, 0.681, 19.205], [6.994, 1.972, 18.686], [3.432, 9.858, 21.007], [1.706, 9.701, 15.293], [5.119, 0.7, 19.177], [5.182, 5.722, 21.282], [1.666, -0.315, 17.455], [4.837, 8.652, 14.362], [1.765, 7.94, 14.949], [0.529, 4.291, 14.105], [6.943, 0.412, 17.294], [8.037, 8.246, 11.579], [1.232, 1.951, 14.599], [1.352, 3.555, 15.506], [3.844, 6.133, 16.954], [3.427, 0.863, 17.103], [9.7, 6.539, 16.664], [9.324, 7.465, 15.267], [3.661, 1.516, 12.605], [5.486, 8.304, 18.546], [2.942, 3.76, 15.954]]}, "run_times": ["melt and quench of 2 cells with the learned potential PET-MAD, 64 runs (158 atoms): 4,164 to 5,514 s each on 4 vCPUs (AMD EPYC).", "r²SCAN relaxation, 128 runs (158 atoms): 107 to 878 s each on 16 vCPUs (AMD EPYC, Intel Xeon).", "HSE06 single point, 4 runs (158 atoms): 490 to 1,251 s each on 16 vCPUs (AMD EPYC, Intel Xeon)."]}